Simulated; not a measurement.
{"material": "amorphous Si₇₈P₂₂ oxide", "family": "silicate glasses and oxynitrides", "design": {"base": "Si", "second": "P", "second_percent": 22, "third": null, "third_percent": 0, "fourth": null, "fourth_percent": 0, "nitrogen": 0}, "nominal_atomic_percent": {"O": 67.85, "P": 7.07, "Si": 25.08}, "method": "One cell of this glass, which learned potentials quenched from the melt and DFT then relaxed. One cell's values scatter about the glass's. Springs kept the hot anions from pairing. So fast a quench leaves more disorder than a real glass has, and the composition may really crystallise or unmix. VASP then calculated the cells in r²SCAN+rVV10 at one k-point, without spin. A learned potential proposes how the ions follow a strain or a field, and directions in which it slides are pinned. That can leave one cell's modulus a fifth too high. The moduli are Voigt's averages, an upper bound. Neighbours are counted within 1.32 times the cation's usual distance to its three nearest anions, and their means are over the cations. The mean bond length averages each kind of bond's median. The formation energy is from the elements' crystals and molecules, with no correction. The electrons' responses are plain r²SCAN's. The spectrum is of independent electrons on a finer mesh, with the empty bands raised by HSE06's shift. Tauc's line is fitted where α is 30,000 to 200,000 per cm, and no gap is given where it ends well below the cells' lowest transitions. The index is at 633 nm, from ε∞ in a finite field, with that spectrum's dispersion.", "check_against_measurements": {"summary": "Against measurements on dense films and bulk glasses of oxides and oxynitrides, this method's mean error, and its root-mean-square error in a change, were: density 1% low and 5% (45 cases); Young's modulus 18% low and 21% (29 cases); index 1% high and 3% (34 cases); dielectric constant κ 3% low and 37% (76 cases); Tauc gap 13% low and 23% (31 cases, and 1 with no value). Over amorphous materials of all sorts, they were 1% high and 2% for 50 bond lengths, and 1% high and 13% for 53 coordination numbers. No formation energy or thermal conductivity was compared.", "properties": {"density": {"bar": "met", "least_change_taken_as_resolved": "12%"}, "Young's modulus": {"bar": "missed, with an error in a change of 21% (23% among films), against a bar of 11% and 64% for predicting no change", "least_change_taken_as_resolved": "26%"}, "refractive index": {"bar": "missed, with an error in a change of 4.1% among films, against a bar of 3.5% and 19% for predicting no change", "least_change_taken_as_resolved": "7%"}, "dielectric constant κ": {"bar": "missed, with an error in a change of 37% (45% among films), against a bar of 15% and 90% for predicting no change", "least_change_taken_as_resolved": "57%"}, "Tauc gap": {"bar": "missed, with an error in a change of 23%, against a bar of 9% and 39% for predicting no change", "least_change_taken_as_resolved": "26%"}, "mean bond length": {"bar": "missed, with an error in a change of 2.7% among films, against a bar of 2% and 22% for predicting no change", "least_change_taken_as_resolved": "4%"}, "mean coordination number": {"bar": "missed, with an error in a change of 13% (15% among films), against a bar of 10% and 69% for predicting no change", "least_change_taken_as_resolved": "17%"}}}, "atoms_in_the_cell": {"O": 70, "P": 8, "Si": 25}, "density_g_per_cm3": 2.355, "youngs_modulus_gpa": 55.083, "mean_coordination": 4.03, "mean_bond_length_angstrom": 1.601, "formation_energy_ev_per_atom": -2.761, "static_dielectric_constant": 4.09, "refractive_index": 1.491, "tauc_gap_ev": 7.729, "bulk_modulus_gpa": 36.443, "shear_modulus_gpa": 22.067, "electronic_dielectric_constant": 2.199, "hse06_gap_between_levels_at_gamma_ev": 6.431, "failures": [], "structure_from_the_learned_potential": {"cubic_cell_side_angstrom": 11.342, "positions_angstrom": {"O": [[6.744, 10.264, 0.313], [0.104, 6.696, 7.624], [2.444, 10.136, 2.521], [10.721, 9.894, 5.971], [8.881, 7.099, 8.463], [8.06, 6.503, 3.351], [4.637, 5.066, 7.838], [8.808, 4.238, 1.738], [4.628, 5.738, 11.153], [0.494, 5.173, 5.18], [7.961, 1.945, 0.75], [2.777, 9.396, 6.664], [5.1, 4.965, 2.299], [4.27, 7.182, 6.239], [5.897, 10.682, 9.224], [9.97, 0.204, 7.717], [2.19, 5.288, 7.107], [2.689, 4.671, 9.591], [7.257, 9.96, 4.86], [10.772, 6.871, 10.231], [4.64, 9.013, 10.735], [9.351, 4.555, 4.253], [1.604, 6.435, 2.872], [7.815, 3.716, 8.326], [7.649, 8.85, 2.272], [2.609, 9.628, 9.165], [10.13, 0.377, 10.24], [7.651, 9.207, 7.29], [3.174, 2.896, 7.677], [1.025, 10.89, 7.669], [10.447, 6.785, 3.734], [9.255, 7.101, 1.024], [3.381, 0.209, 7.712], [6.643, 4.199, 0.274], [0.991, 1.038, 2.626], [5.309, 9.562, 6.448], [8.883, 6.514, 5.771], [3.962, 7.446, 8.77], [10.149, 4.824, 8.653], [0.489, 7.729, 1.147], [2.927, 1.537, 9.87], [11.1, 3.452, 2.622], [3.051, 0.772, 0.98], [7.234, 0.118, 2.52], [5.117, 9.795, 2.311], [3.352, 7.816, 1.858], [9.662, 0.097, 1.45], [0.74, 10.865, 0.53], [6.398, 6.945, 7.745], [9.044, 3.822, 10.573], [5.358, 1.712, 8.525], [2.3, 3.266, 3.01], [10.658, 9.25, 8.549], [8.993, 2.025, 3.175], [7.967, 0.933, 9.085], [3.812, 8.852, 4.29], [10.072, 9.278, 11.287], [3.742, 3.348, 0.216], [6.751, 3.809, 3.871], [9.966, 2.395, 8.795], [4.697, 2.512, 2.925], [6.672, 6.731, 1.143], [1.328, 7.357, 5.39], [4.169, 4.082, 4.464], [7.096, 8.449, 9.763], [2.37, 7.644, 10.942], [2.184, 5.464, 0.747], [3.121, 1.667, 4.863], [1.309, 2.606, 0.582], [6.794, 0.137, 6.87]], "P": [[9.168, 6.124, 4.399], [3.43, 2.73, 3.927], [9.089, 3.777, 9.018], [9.503, 0.928, 8.97], [2.443, 10.333, 7.822], [5.387, 3.907, 3.399], [10.866, 10.129, 7.393], [6.81, 10.014, 6.234]], "Si": [[3.729, 1.628, 8.473], [5.795, 5.432, 0.87], [4.046, 8.713, 5.832], [3.701, 9.122, 2.704], [6.105, 9.563, 10.372], [8.075, 3.532, 0.505], [6.654, 10.069, 1.934], [4.84, 6.649, 7.667], [10.322, 6.492, 8.738], [1.987, 7.028, 1.281], [9.53, 3.548, 3.011], [6.493, 0.57, 8.408], [7.961, 7.315, 1.944], [3.258, 4.853, 11.09], [1.8, 11.319, 1.687], [0.68, 6.468, 4.13], [8.452, 1.025, 2.017], [3.38, 8.339, 9.98], [7.541, 7.909, 8.296], [2.778, 2.068, 0.049], [10.496, 10.777, 0.248], [1.007, 6.117, 6.429], [10.523, 7.735, 0.236], [1.024, 2.604, 2.202], [3.154, 4.468, 8.057]]}}, "structure_relaxed_by_dft": {"cubic_cell_side_angstrom": 11.342, "positions_angstrom": {"O": [[6.745, 10.267, 0.324], [0.112, 6.689, 7.624], [2.434, 10.128, 2.52], [10.751, 9.856, 5.982], [8.885, 7.083, 8.452], [8.054, 6.513, 3.345], [4.641, 5.056, 7.846], [8.821, 4.25, 1.711], [4.612, 5.754, 11.152], [0.478, 5.172, 5.182], [7.933, 1.962, 0.751], [2.787, 9.379, 6.692], [5.106, 4.97, 2.291], [4.264, 7.165, 6.239], [5.901, 10.667, 9.224], [9.984, 0.185, 7.711], [2.192, 5.27, 7.103], [2.689, 4.661, 9.589], [7.237, 9.946, 4.861], [10.762, 6.866, 10.237], [4.661, 8.984, 10.737], [9.349, 4.581, 4.234], [1.57, 6.425, 2.864], [7.836, 3.72, 8.275], [7.656, 8.868, 2.286], [2.632, 9.63, 9.181], [10.14, 0.379, 10.225], [7.657, 9.207, 7.286], [3.174, 2.882, 7.674], [1.032, 10.863, 7.691], [10.43, 6.81, 3.767], [9.25, 7.11, 1.025], [3.382, 0.201, 7.721], [6.646, 4.233, 0.257], [0.99, 1.046, 2.636], [5.313, 9.534, 6.469], [8.832, 6.507, 5.77], [3.944, 7.433, 8.767], [10.16, 4.816, 8.657], [0.483, 7.748, 1.144], [2.935, 1.532, 9.88], [11.107, 3.467, 2.631], [3.051, 0.777, 0.999], [7.225, 0.134, 2.53], [5.113, 9.792, 2.318], [3.345, 7.802, 1.881], [9.649, 0.12, 1.426], [0.736, 10.88, 0.53], [6.39, 6.959, 7.766], [9.022, 3.802, 10.54], [5.364, 1.705, 8.543], [2.314, 3.268, 3.013], [10.651, 9.239, 8.555], [8.991, 2.046, 3.16], [7.979, 0.913, 9.07], [3.807, 8.867, 4.303], [10.063, 9.287, 11.276], [3.743, 3.353, 0.223], [6.763, 3.828, 3.858], [9.967, 2.389, 8.776], [4.714, 2.522, 2.92], [6.663, 6.76, 1.142], [1.341, 7.351, 5.391], [4.186, 4.086, 4.456], [7.134, 8.46, 9.771], [2.368, 7.653, 10.956], [2.168, 5.466, 0.739], [3.148, 1.674, 4.86], [1.311, 2.614, 0.586], [6.777, 0.12, 6.869]], "P": [[9.147, 6.138, 4.402], [3.446, 2.733, 3.923], [9.095, 3.77, 8.99], [9.513, 0.919, 8.954], [2.454, 10.325, 7.838], [5.4, 3.917, 3.39], [10.878, 10.112, 7.399], [6.802, 10.003, 6.238]], "Si": [[3.735, 1.622, 8.481], [5.789, 5.458, 0.86], [4.044, 8.701, 5.841], [3.695, 9.121, 2.713], [6.12, 9.557, 10.381], [8.068, 3.544, 0.486], [6.65, 10.081, 1.948], [4.837, 6.641, 7.671], [10.33, 6.488, 8.738], [1.977, 7.031, 1.278], [9.531, 3.567, 2.997], [6.492, 0.558, 8.41], [7.957, 7.335, 1.942], [3.25, 4.853, 11.091], [1.792, 11.322, 1.696], [0.667, 6.473, 4.136], [8.442, 1.037, 2.011], [3.387, 8.33, 9.988], [7.554, 7.91, 8.298], [2.781, 2.068, 0.057], [10.493, 10.786, 0.24], [1.015, 6.108, 6.43], [10.516, 7.746, 0.234], [1.029, 2.613, 2.21], [3.158, 4.453, 8.056]]}}, "run_times": ["melt and quench on the learned potential PET-MAD-S 1.6, 6 runs (96 to 103 atoms): 3,250 to 7,016 s each on 4 vCPUs (AMD EPYC, Intel Xeon).", "r²SCAN+rVV10 relaxation in VASP, 6 runs (96 to 103 atoms): 324 to 518 s each on 16 vCPUs (AMD EPYC, Intel Xeon).", "r²SCAN response to a field in VASP, 4 runs (96 to 103 atoms): 623 to 1,949 s each on 16 vCPUs (AMD EPYC, Intel Xeon).", "r²SCAN response to a field in VASP (again, by damped steps, as the Born charges had missed their sum rule), 3 runs (99 to 103 atoms): 948 to 2,749 s each on 16 vCPUs (AMD EPYC, Intel Xeon).", "r²SCAN+rVV10 force constants in VASP, 4 runs (96 to 103 atoms): 485 to 705 s each on 16 vCPUs (AMD EPYC, Intel Xeon).", "r²SCAN+rVV10 elastic constants in VASP, 6 runs (96 to 103 atoms): 597 to 1,178 s each on 16 vCPUs (AMD EPYC).", "HSE06 levels in VASP, 4 runs (96 to 103 atoms): 113 to 207 s each on 16 vCPUs (AMD EPYC, Intel Xeon).", "r²SCAN optical spectrum in VASP, 4 runs (96 to 103 atoms): 426 to 812 s each on 16 vCPUs (AMD EPYC, Intel Xeon)."]}